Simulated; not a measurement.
{"formula": "Y2Zr2O7", "space_group": "Fd-3m", "property": "Raman spectrum", "method": {"name": "harmonic modes at Γ, from force constants, Born charges and Raman tensors by perturbation theory in r²SCAN, with Placzek's formula for a powder's areas at 532 nm and 300 K, off resonance", "program": "The DFT code, with our own scripts for the modes, their symmetries and their areas", "known_error": "In our tests on 40 insulators, half of 110 measured Raman lines were met within 1.4%, and nine in ten within 7%; the line of largest area was the one that is measured strongest in 8 of 10 crystals (whose spectra we took from memory), and no efficiency was set against a measured one."}, "notes": ["Strongest means of largest area. Widths aren't calculated, and a narrow line may stand taller.", "Only a few kinds of bond are examined in naming a mode's motion, so it may also stretch others.", "The remaining notes are on the crystal's structure and ground state.", "The gap in r²SCAN is typically 20 to 30% too narrow, by our tests."], "caution": "The crystal's structure or ground state is in some doubt; see the notes after the results.", "structure": {"origin_choice": 2, "cell": {"a": 10.493}, "sites": [["Y", "16c", 0, 0, 0], ["Zr", "16d", 0.5, 0.5, 0.5], ["O", "8a", 0.125, 0.125, 0.125], ["O", "48f", 0.4099, 0.125, 0.125]], "relaxed_in": "r²SCAN", "starting_structure": "a calculated one from the Materials Project"}, "values": {"lines_allowed_by_symmetry": 6, "strongest_line_cm-1": 302, "strongest_line_percent_of_area": 55, "strongest_line_efficiency_1e-9_per_cm_per_sr": 250, "total_efficiency_1e-9_per_cm_per_sr": 450, "lines": [{"frequency_cm-1": 302, "symmetry": "T2g", "area_percent_of_strongest": 100, "kinetic_energy_and_motion": "O 100%"}, {"frequency_cm-1": 330, "symmetry": "Eg", "area_percent_of_strongest": 21, "kinetic_energy_and_motion": "O 100%"}, {"frequency_cm-1": 400, "symmetry": "T2g", "area_percent_of_strongest": 13, "kinetic_energy_and_motion": "O 100%"}, {"frequency_cm-1": 500, "symmetry": "A1g", "area_percent_of_strongest": 40, "kinetic_energy_and_motion": "O 100%"}, {"frequency_cm-1": 522, "symmetry": "T2g", "area_percent_of_strongest": 5, "kinetic_energy_and_motion": "O 100%"}, {"frequency_cm-1": 778, "symmetry": "T2g", "area_percent_of_strongest": 2, "kinetic_energy_and_motion": "O 100%; stretches Zr–O"}], "optical_modes_by_where_symmetry_allows_them": {"Raman": "A1g + Eg + 4T2g", "infrared": "7T1u", "neither Raman nor infrared": "3A2u + 3Eu + 2T1g + 4T2u"}, "mean_electronic_permittivity": 4.37}, "ground_state": {"method": "r²SCAN", "program": "dft", "energy_above_hull_meV_per_atom": 55, "magnetic_order": "none"}, "notes_on_the_results": {"notes": ["For the three strongest lines, the sites with at least 15% of the kinetic energy are: O2 (95%) in the T2g line at 302 cm⁻¹; O2 (100%) in the A1g line at 500 cm⁻¹; O2 (100%) in the Eg line at 330 cm⁻¹. An element's sites are numbered in the structure's order.", "A separate calculation of its harmonic spectrum, by frozen waves, found no imaginary mode at its own wavevectors.", "The remaining notes are on the crystal's structure and ground state.", "Learned potentials relaxed some other structures of this formula and put them higher, and DFT didn't calculate them, so one may still be lower."]}, "run_times": {"this_property": ["r²SCAN DFPT Γ-point phonons, permittivity and Born charges with their ground state (22 atoms, 3×3×3 k-mesh, further k-points of its own for the field's response): 33 s on 16 vCPUs (AMD EPYC).", "r²SCAN DFPT Raman tensors and χ⁽²⁾ with their ground state (22 atoms, 3×3×3 k-mesh, further k-points of its own for the field's response): 29 s on 16 vCPUs (Intel Xeon).", "Together these used 17 vCPU-minutes."]}}